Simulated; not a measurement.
{"formula": "Sc3Ge2S", "space_group": "Immm", "property": "phonon-limited electrical resistivity", "method": {"name": "Harmonic phonons and their coupling to the electrons by linear response in r²SCAN, without spin–orbit coupling, and then the Boltzmann equation, whose result our own script scales to the converged plasma energy", "program": "dft", "known_error": "In our tests it gave 0.35 to 1.6 times the measured resistivities of 37 compounds, and typically 0.85 times."}, "notes": ["The mesh of phonons stands for a supercell 11 Å wide. The electrons' smearing of 0.4 eV, with which the phonons were calculated, can hide a weak charge-density wave. For the sums over the Fermi surface, the phonons and their coupling were interpolated onto a much denser mesh.", "The resistivity that is given without an axis is the inverse of the conductivity's mean over directions, the mean free path is a mean too, and the plasma energy a root mean square.", "In our tests on 20 superconductors, λ in r²SCAN was typically 1.5 times the value inferred from experiment."], "caution": "Some of these results are doubtful; see the notes after them.", "structure": {"cell": {"a": 3.659, "b": 5.446, "c": 11.955}, "sites": [["Sc", "2a", 0, 0, 0], ["Sc", "4i", 0, 0, 0.3397], ["Ge", "4j", 0.5, 0, 0.1677], ["S", "2d", 0.5, 0, 0.5]], "relaxed_in": "r²SCAN", "starting_structure": "a calculated one from the Alexandria database"}, "values": {"resistivity_300K_microohm_cm": 28, "resistivity_by_axis_300K_microohm_cm": {"a": 22, "b": 26, "c": 43}, "resistivity_rise_300K_percent_per_K": 0.37, "resistivity_77K_microohm_cm": 3.9, "resistivity_of_8nm_wire_along_best_of_three_axes_300K_microohm_cm": 35, "current_weighted_mean_free_path_300K_nm": 7.7, "drude_lifetime_300K_fs": 13, "electronic_thermal_conductivity_by_wiedemann_franz_300K_W_per_m_K": 26, "plasma_energy_eV": 3.7, "plasma_energy_by_axis_eV": {"a": 4.5, "b": 3.7, "c": 2.9}, "root_mean_square_fermi_speed_1e6_m_per_s": 0.51, "states_of_both_spins_at_fermi_level_per_eV_per_atom": 0.4, "electron_phonon_coupling_lambda": 0.33, "transport_electron_phonon_coupling": 0.35, "phonon_energy_below_which_half_of_the_transport_coupling_lies_meV": 20, "phonon_energy_below_which_half_of_the_resistivity_at_77K_lies_meV": 14}, "ground_state": {"method": "r²SCAN", "program": "dft", "energy_above_hull_meV_per_atom": 81, "magnetic_order": "none"}, "notes_on_the_results": {"notes": ["In μΩ cm, the resistivity is 1207 times the transport coupling, λ_tr, over the square of the plasma energy in eV, times 0.94 for how fully 300 K excites the phonons, and times 0.97 for the rest: the current favours the states that scatter least, and the bands change within kT of the Fermi level. The rise with temperature and the value at 77 K are by Ziman's formula, which at 77 K lay 10 to 80% above the full Boltzmann equation in our tests.", "The wire is a square one along a, the best of three directions at right angles, whose walls scatter every electron diffusely. Wires in other directions may differ: in our two tests on cubic metals, they gave up to 7% more in NiAl, and about twice as much in ReO₃.", "The mean free path isn't scaled to the converged plasma energy, and its convergence with the mesh for the Fermi surface wasn't checked. With an eighth of the points on the mesh for the Fermi surface, the resistivity comes out within 1%, and the wire's differs by 1%. The full mesh's density of states is within 3% of the converged one. The phonons' own mesh wasn't refined. The phonons were calculated directly at none of the wavevectors that would double the primitive cell, so an instability there could be missed."]}, "run_times": {"this_property": ["r²SCAN single point, 2 runs (6 atoms): 4 s (96 k-points) and 10 s (960 k-points) on 4 vCPUs (Intel Xeon 6975P-C).", "r²SCAN relaxation (6 atoms, 320 k-points, 7 steps): 13 s on 4 vCPUs (AMD EPYC 9R45).", "r²SCAN DFPT electron–phonon coupling with its ground state, Boltzmann resistivity and Eliashberg equations (6 atoms, 243 k-points, 9-point q-mesh, 4,608-point fine k- and q-mesh): 27 min on 16 vCPUs (AMD EPYC).", "Together these used 7.4 vCPU-hours."]}}